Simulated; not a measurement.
{"material": "amorphous SiO₂/largely crystalline HfO₂ with an oxide layer of 50% Mg and 50% Sc", "family": "dipole layers between amorphous silica and largely crystalline hafnia", "design": {"dopant": "Sc", "codopant": "Mg", "share": 50}, "added_cations_1e14_per_cm2": {"Mg": 3.63, "Sc": 3.63}, "method": "Learned potentials made this structure. NEP89 quenched the two films, and PET-MAD relaxed them, and then, with every mass set to 25 u, melted the middle of the stack at 5000 K, held it at 3200 K for 4.5 ps, cooled it to 1400 K in 9 ps and then to 100 K, and relaxed it. r²SCAN at 500 eV (PAW, Γ point, dipole correction) then relaxed it for up to 12 steps, towards 0.12 eV/Å. Atoms tagged 0 stayed where the potentials put them, and those tagged 2 moved as one body. The undoped stacks' and crystalline oxides' values were calculated beforehand in the DFT code, with the same PAW files. A threshold shift is the vacuum step of a blank, which is the same stack with a layer of HfO₂, less this stack's.", "check_against_measurements": "This method missed its check: for six elements, differences between mean shifts were 0.32 V off, where 0.25 was allowed and predicting no change gives 0.44. That supports a large change's direction, and not its size. The other quantities are unchecked. Measured with Sc alone, in other stacks: −0.05 V for a whole film of its oxide, with fixed charge taken out (Adachi et al., ECS Transactions 11(4), 157, 2007).", "limits": "There is no silicon channel, gate metal or fixed charge, and the layer was put at the interface by hand. The potentials have no explicit long-range electrostatics. PET-MAD's energies favour large dipoles more than r²SCAN's do, so it probably exaggerates differences between layers. The slab's free faces can set its gap. The melt's height is fixed by an assumed volume for each oxide, which the added thickness mostly repeats.", "note": "This is one small glass. Its step scatters from glass to glass by 0.6 to 1.2 V, depending on the layer, so only the mean of many is a prediction. A state's shares are as the DFT code divides it among the atoms, and another division would give other shares.", "zero_of_the_shifts": "The blank only adds HfO₂ to HfO₂, which should shift nothing, yet its vacuum step lies 0.26 ± 0.05 V from that of the stack with no layer, for an unknown cause. So the zero of these shifts is unsure by about that much, and those from the blank were mostly more negative than the measured ones.", "threshold_shift_of_all_cells_V": {"mean": -0.277, "standard_error": 0.072, "cells": 128, "mean_from_the_stack_with_no_layer": -0.012}, "r2SCAN": {"vacuum_step_hafnia_less_silica_eV": -0.674, "slab_gap_eV": 3.693, "highest_filled_state_shares": {"O": 0.93, "Si": 0.03, "Hf": 0.02, "Sc": 0.01, "Mg": 0.01}, "lowest_empty_state_shares": {"O": 0.57, "Si": 0.41, "Hf": 0.0, "Sc": 0.0, "Mg": 0.0}, "threshold_shift_V": -0.827, "largest_force_left_eV_per_angstrom": 0.087, "dopants": {"Mg": {"effective_coordination_number": 4.64, "oxygen_bond_angstrom": 2.009, "share_of_its_oxygens_on_Si": 0.44, "share_of_its_oxygens_on_Hf": 0.62}, "Sc": {"effective_coordination_number": 5.52, "oxygen_bond_angstrom": 2.11, "share_of_its_oxygens_on_Si": 0.3, "share_of_its_oxygens_on_Hf": 0.7}}, "Si_O_Si_bridges": 43, "oxygens_on_one_Si": 9, "O_O_bonds": 0}, "structure_from_the_learned_potentials": {"cell_angstrom": [10.5, 10.5, 28.0], "elements": "O Si O O O O Si O O O Si O O O Si O O Si O Si O Si O O O Si O Si Si O Si Si O O O O Si O O O O O Si O O O O O Si Si Si Si O O O O O O O O Si O O Si Si Si O O Si O Si O O Hf O Hf Hf Hf Hf O Hf O Hf Hf O O Hf O Hf O Hf O Hf O O Hf O O O Hf O Hf O O O O O O O O O O Hf O O O O O O O O O O O Hf Hf Hf O Hf O O Hf O O O O Hf O Hf O Hf O O O Sc Mg Mg O O Sc Mg O O Mg O O O O Sc Sc O O", "tags": "010100001001101001000101011101000010001111011110110101011011111010010011112211221221121212112222111112212221122121222111122212211112121112222121111111111111111111", "positions_angstrom": [[2.121, 7.28, 5.148], [6.89, 8.972, 9.74], [10.264, 1.556, 7.883], [9.91, 2.747, 16.655], [2.691, 8.242, 7.638], [8.355, 8.876, 6.703], [4.831, 10.38, 6.032], [0.05, 10.174, 5.923], [7.639, 5.066, 9.367], [6.27, 8.581, 8.271], [0.687, 0.964, 6.66], [5.283, 6.718, 13.064], [1.57, 2.538, 9.656], [10.127, 7.461, 5.52], [1.608, 7.01, 14.304], [0.096, 8.623, 7.935], [5.405, 4.219, 6.298], [5.16, 6.841, 11.475], [1.073, 3.748, 7.488], [0.381, 2.865, 8.643], [3.674, 9.359, 5.454], [8.914, 4.752, 10.307], [3.021, 3.514, 5.625], [8.497, 8.492, 9.852], [0.8, 4.905, 5.164], [7.98, 3.14, 12.78], [8.478, 4.347, 11.782], [6.116, 4.612, 9.654], [0.868, 6.426, 5.732], [6.543, 3.52, 13.372], [1.425, 3.586, 5.913], [3.498, 0.993, 8.255], [4.831, 1.484, 5.558], [4.603, 10.494, 7.624], [6.863, 0.115, 9.939], [6.742, 6.724, 6.541], [9.913, 8.779, 6.473], [4.023, 2.496, 7.857], [3.52, 0.704, 9.852], [2.051, 4.994, 10.584], [6.202, 2.94, 9.843], [9.65, 6.186, 10.515], [6.857, 8.356, 6.785], [3.598, 7.14, 11.011], [1.598, 6.551, 12.679], [9.771, 3.705, 9.445], [6.056, 8.07, 10.815], [1.055, 6.288, 7.351], [2.137, 6.482, 11.165], [9.733, 7.763, 10.589], [1.317, 7.613, 8.241], [10.261, 9.266, 13.398], [0.813, 2.128, 5.51], [3.03, 7.011, 15.024], [2.126, 0.716, 7.402], [3.296, 0.405, 12.633], [5.559, 5.333, 10.981], [6.137, 9.443, 5.789], [7.86, 1.862, 11.71], [1.154, 7.49, 9.948], [3.748, 1.266, 11.375], [4.354, 1.813, 15.26], [4.263, 4.609, 15.205], [5.452, 5.758, 6.912], [6.629, 1.566, 10.71], [3.242, 7.932, 6.12], [4.287, 6.706, 6.305], [5.374, 1.235, 11.708], [4.372, 2.923, 6.314], [5.309, 5.519, 8.518], [1.846, 3.401, 11.034], [10.067, 8.462, 11.95], [5.171, 1.712, 18.123], [7.489, 6.003, 17.163], [2.483, 3.534, 20.83], [4.233, 4.949, 21.316], [4.333, 5.874, 16.938], [9.501, 3.626, 18.587], [4.233, 10.196, 21.33], [5.988, 6.061, 21.036], [6.028, 8.759, 18.678], [9.482, 3.531, 20.834], [0.733, 4.946, 21.316], [2.296, 8.783, 18.712], [7.894, 5.341, 15.276], [2.483, 0.809, 21.034], [9.438, 9.138, 18.542], [4.232, 8.822, 22.802], [0.807, 1.094, 17.194], [7.729, 3.573, 22.789], [4.188, 0.49, 16.819], [7.77, 4.868, 19.137], [9.484, 2.28, 22.418], [2.482, 8.782, 20.846], [4.23, 3.577, 22.787], [0.734, 10.194, 21.33], [0.427, 7.778, 18.294], [2.73, 2.16, 17.346], [3.917, 9.86, 15.002], [2.819, 3.215, 15.505], [4.212, 4.485, 19.118], [7.735, 4.946, 21.32], [0.733, 6.38, 22.847], [1.13, 8.593, 14.1], [4.234, 1.138, 22.847], [5.98, 3.536, 20.832], [5.981, 8.784, 20.847], [0.828, 4.879, 19.146], [9.532, 5.253, 17.269], [0.734, 1.136, 22.848], [0.736, 3.575, 22.787], [1.178, 3.815, 14.633], [2.484, 7.527, 22.426], [6.006, 4.527, 17.132], [7.739, 6.38, 22.85], [9.483, 0.803, 21.039], [5.985, 0.809, 21.036], [8.041, 8.036, 17.328], [9.07, 2.941, 13.954], [7.89, 2.41, 18.302], [0.662, 2.334, 18.839], [9.484, 6.059, 21.032], [9.481, 8.78, 20.845], [4.233, 6.382, 22.846], [6.094, 3.303, 18.707], [7.732, 10.194, 21.332], [5.984, 2.284, 22.417], [7.678, 9.84, 19.261], [2.378, 3.558, 18.772], [9.536, 0.006, 17.064], [3.314, 2.823, 11.466], [2.484, 2.285, 22.416], [4.203, 9.633, 19.119], [2.482, 6.061, 21.031], [2.335, 10.099, 17.215], [2.453, 4.672, 17.03], [7.384, 9.316, 15.426], [7.734, 1.135, 22.852], [9.485, 7.527, 22.426], [0.734, 8.822, 22.802], [5.985, 7.53, 22.427], [0.686, 10.12, 19.2], [7.729, 8.821, 22.803], [5.763, 6.86, 18.294], [5.233, 0.524, 13.915], [4.656, 8.018, 14.531], [2.17, 10.356, 14.145], [5.758, 6.822, 15.776], [2.921, 7.103, 17.857], [9.823, 4.427, 15.262], [0.373, 2.153, 13.639], [0.508, 6.299, 15.275], [7.14, 0.734, 15.251], [8.279, 1.59, 16.548], [0.701, 3.157, 12.044], [6.149, 9.204, 13.945], [9.012, 8.968, 14.339], [0.275, 0.239, 13.171], [0.971, 6.152, 17.348], [6.01, 5.172, 14.341], [1.484, 1.345, 15.286], [5.781, 9.634, 16.917]]}, "structure_after_r2SCAN": {"cell_angstrom": [10.5, 10.5, 28.0], "elements": "O Si O O O O Si O O O Si O O O Si O O Si O Si O Si O O O Si O Si Si O Si Si O O O O Si O O O O O Si O O O O O Si Si Si Si O O O O O O O O Si O O Si Si Si O O Si O Si O O Hf O Hf Hf Hf Hf O Hf O Hf Hf O O Hf O Hf O Hf O Hf O O Hf O O O Hf O Hf O O O O O O O O O O Hf O O O O O O O O O O O Hf Hf Hf O Hf O O Hf O O O O Hf O Hf O Hf O O O Sc Mg Mg O O Sc Mg O O Mg O O O O Sc Sc O O", "tags": "010100001001101001000101011101000010001111011110110101011011111010010011112211221221121212112222111112212221122121222111122212211112121112222121111111111111111111", "positions_angstrom": [[2.121, 7.28, 5.148], [6.899, 9.031, 9.709], [10.264, 1.556, 7.883], [9.89, 3.094, 16.437], [2.691, 8.242, 7.638], [8.355, 8.876, 6.703], [4.831, 10.38, 6.032], [0.05, 10.174, 5.923], [7.661, 5.095, 9.322], [6.27, 8.581, 8.271], [0.687, 0.964, 6.66], [5.153, 6.874, 12.96], [1.592, 2.557, 9.627], [10.127, 7.461, 5.52], [1.6, 7.217, 14.167], [0.096, 8.623, 7.935], [5.405, 4.219, 6.298], [5.146, 6.932, 11.375], [1.073, 3.748, 7.488], [0.381, 2.865, 8.643], [3.674, 9.359, 5.454], [8.922, 4.774, 10.284], [3.021, 3.514, 5.625], [8.49, 8.525, 9.785], [0.8, 4.905, 5.164], [7.86, 3.208, 12.739], [8.428, 4.402, 11.754], [6.142, 4.658, 9.648], [0.868, 6.426, 5.732], [6.405, 3.586, 13.263], [1.425, 3.586, 5.913], [3.498, 0.993, 8.255], [4.831, 1.484, 5.558], [4.603, 10.494, 7.624], [6.871, 0.174, 9.882], [6.742, 6.724, 6.541], [9.913, 8.779, 6.473], [4.023, 2.496, 7.857], [3.486, 0.714, 9.834], [2.064, 5.059, 10.508], [6.204, 2.991, 9.801], [9.655, 6.216, 10.478], [6.857, 8.356, 6.785], [3.622, 7.189, 10.799], [1.675, 6.697, 12.579], [9.761, 3.715, 9.419], [6.072, 8.158, 10.792], [1.055, 6.288, 7.351], [2.168, 6.555, 11.064], [9.708, 7.795, 10.535], [1.317, 7.613, 8.241], [10.237, 9.43, 13.25], [0.813, 2.128, 5.51], [2.995, 7.241, 14.945], [2.126, 0.716, 7.402], [3.232, 0.488, 12.553], [5.623, 5.418, 10.969], [6.137, 9.443, 5.789], [7.818, 1.916, 11.687], [1.163, 7.514, 9.915], [3.707, 1.341, 11.32], [4.189, 2.037, 15.085], [4.084, 4.828, 14.972], [5.452, 5.758, 6.912], [6.614, 1.614, 10.66], [3.242, 7.932, 6.12], [4.287, 6.706, 6.305], [5.334, 1.304, 11.622], [4.372, 2.923, 6.314], [5.309, 5.519, 8.518], [1.832, 3.483, 10.969], [10.065, 8.533, 11.861], [4.97, 2.036, 17.937], [7.308, 6.291, 16.882], [2.296, 3.905, 20.534], [4.046, 5.319, 21.02], [4.134, 6.155, 16.696], [9.331, 3.952, 18.318], [4.045, 10.566, 21.034], [5.8, 6.431, 20.74], [5.868, 9.073, 18.406], [9.294, 3.901, 20.538], [0.545, 5.317, 21.02], [2.094, 9.074, 18.434], [7.783, 5.532, 15.024], [2.295, 1.179, 20.738], [9.244, 9.486, 18.258], [4.044, 9.192, 22.505], [0.634, 1.385, 17.02], [7.542, 3.944, 22.493], [4.019, 0.732, 16.665], [7.591, 5.206, 18.853], [9.296, 2.65, 22.122], [2.295, 9.153, 20.55], [4.042, 3.947, 22.491], [0.547, 10.565, 21.034], [0.235, 8.112, 18.061], [2.544, 2.404, 17.154], [3.858, 10.058, 14.905], [2.649, 3.45, 15.286], [4.031, 4.837, 18.799], [7.548, 5.317, 21.023], [0.545, 6.751, 22.551], [1.124, 8.789, 13.942], [4.046, 1.508, 22.55], [5.793, 3.907, 20.536], [5.793, 9.154, 20.55], [0.654, 5.213, 18.88], [9.378, 5.573, 17.008], [0.546, 1.507, 22.552], [0.548, 3.946, 22.491], [1.05, 4.065, 14.359], [2.296, 7.898, 22.129], [5.842, 4.8, 16.823], [7.551, 6.751, 22.554], [9.295, 1.174, 20.742], [5.798, 1.179, 20.74], [7.894, 8.332, 17.079], [8.924, 3.014, 13.947], [7.725, 2.791, 17.868], [0.478, 2.661, 18.646], [9.297, 6.429, 20.736], [9.294, 9.15, 20.549], [4.046, 6.752, 22.549], [5.93, 3.615, 18.416], [7.544, 10.564, 21.036], [5.796, 2.655, 22.121], [7.504, 10.189, 18.98], [2.204, 3.864, 18.501], [9.319, 0.336, 16.744], [3.29, 2.905, 11.431], [2.296, 2.656, 22.119], [4.022, 9.967, 18.766], [2.294, 6.431, 20.735], [2.124, 10.34, 16.92], [2.252, 4.941, 16.762], [7.375, 9.662, 15.259], [7.546, 1.506, 22.555], [9.297, 7.897, 22.129], [0.546, 9.192, 22.505], [5.798, 7.9, 22.131], [0.492, 10.493, 18.884], [7.541, 9.191, 22.507], [5.579, 7.181, 18.014], [5.188, 0.757, 13.821], [4.631, 8.251, 14.367], [2.105, 10.564, 14.078], [5.67, 7.011, 15.557], [2.718, 7.372, 17.66], [9.745, 4.722, 15.042], [0.253, 2.31, 13.498], [0.435, 6.547, 15.071], [7.038, 1.052, 14.92], [8.217, 2.068, 16.047], [0.612, 3.282, 11.898], [6.117, 9.423, 13.821], [8.987, 9.155, 14.19], [0.208, 0.405, 12.98], [0.795, 6.455, 17.159], [5.875, 5.307, 14.199], [1.34, 1.596, 15.086], [5.738, 10.015, 16.687]]}, "run_times": ["melt and quench of 2 cells with the learned potential PET-MAD, 64 runs (162 atoms): 2,001 to 4,975 s each on 4 vCPUs (AMD EPYC, Intel Xeon).", "r²SCAN relaxation, 128 runs (162 atoms): 108 to 693 s each on 16 vCPUs (AMD EPYC, Intel Xeon).", "HSE06 single point, 4 runs (162 atoms): 415 to 692 s each on 16 vCPUs (AMD EPYC)."]}